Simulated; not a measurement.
{"formula": "Cs2SnAs2O6", "space_group": "P-3m1", "property": "spin–orbit splittings at the band edges", "method": {"name": "r²SCAN with spin–orbit coupling", "program": "dft", "known_error": "In our tests on 11 semiconductors with no atom heavier than tellurium, r²SCAN's split-off energies were typically 5% under the measured ones (in Carrier and Wei, arXiv:cond-mat/0403409), while its gaps are usually too narrow, and its spin splittings have had only one test against measurement (Sakano et al., arXiv:1205.3005)."}, "notes": ["The bands, and so the gap, were made self-consistent with spin–orbit coupling, with no atom moved.", "The crystal has an inversion, which with time reversal keeps every level twofold, so no band's spins are split.", "Coordinates of k are in the reciprocal axes of the conventional cell.", "The remaining notes are on the crystal's structure and ground state.", "The gap in r²SCAN is typically 20 to 30% too narrow, by our tests."], "structure": {"cell": {"a": 5.618, "c": 7.396}, "sites": [["Cs", "2d", "1/3", "2/3", 0.3854], ["Sn", "1a", 0, 0, 0], ["As", "2d", "1/3", "2/3", 0.9366], ["O", "6i", 0.171, 0.829, 0.8247]], "relaxed_in": "r²SCAN", "starting_structure": "a calculated one, made by putting other elements into a structure from the Materials Project or the Crystallography Open Database and relaxing it with the learned potential PET-OMat"}, "values": {"r²SCAN_gap_without_the_coupling_eV": 2.9, "r²SCAN_gap_with_the_coupling_eV": 2.9, "valence_top_at": "near k = (0.33, 0.29, 0.5)", "conduction_bottom_at": "A", "valence_spin_splitting_meV": 0, "valence_spin_splitting_coefficient_α_eV_Å": 0, "conduction_spin_splitting_meV": 0, "conduction_spin_splitting_coefficient_α_eV_Å": 0}, "ground_state": {"method": "r²SCAN", "program": "dft", "energy_above_hull_meV_per_atom": 11, "magnetic_order": "none"}, "notes_on_the_results": {"notes": ["Without the coupling, neither edge is a threefold level that lies clear of the other bands, so no split-off energy is given."]}, "run_times": {"this_property": ["r²SCAN+SOC single point with band energies (11 atoms, 48 k-points, with a search for the band edges over many further k-points): 7 s on 16 vCPUs (Intel Xeon)."]}}